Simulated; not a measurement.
{"formula": "NiMn2V3(PO4)6", "space_group": "R3", "property": "effective masses", "method": {"name": "r²SCAN+U without spin–orbit coupling or phonons, as the bare bands' conductivity masses, averaged over each edge's carriers at 300 K", "program": "The DFT code and BoltzTraP2 26.3.1"}, "notes": ["A carrier's mass is the harmonic mean over directions.", "The distance to the next band is the least at one k-point, among the states within 0.1 eV of the edge.", "A density-of-states mass is that of one band with both spins which would hold as many carriers.", "The moments are held in their order, which a real crystal may have lost at 300 K. Another order, even of nearly the same energy, can halve or double a heavy mass.", "Values are capped at 50 mₑ. A heavier mass is only rough, and the interpolation's noise can make it far too light.", "These masses can depend strongly on the U, and with the same U two codes differed by a quarter in one of our tests. Real carriers in such a crystal may hop as small polarons, which are left out.", "The remaining notes are on the crystal's structure and ground state.", "In our tests on oxides, the gap in r²SCAN with a U missed measured ones by 0.5 eV on average, and was about as often too wide as too narrow.", "r²SCAN+U can choose the wrong magnetic order, or give one to a crystal that really has none."], "caution": "Some of these results are doubtful; see the notes after them.", "values": {"electron_mass_mₑ": 28, "electron_masses_by_direction_mₑ": {"in the ab plane": 34, "along c": 21}, "electron_density_of_states_mass_mₑ": 20, "effective_density_of_conduction_states_at_300_K_per_cm3": 2.2e+21, "conduction_bottom_at": "Γ", "distance_to_the_next_conduction_band_of_its_spin_eV": 0.0, "distance_to_the_conduction_bottom_of_the_other_spin_eV": 0.0, "hole_mass_mₑ": "over 50", "hole_masses_by_direction_mₑ": {"in the ab plane": "over 50", "along c": "over 50"}, "hole_density_of_states_mass_mₑ": 15, "effective_density_of_valence_states_at_300_K_per_cm3": 1.4e+21, "valence_top_at": "Γ", "distance_to_the_next_valence_band_of_its_spin_eV": 0.15, "distance_to_the_valence_top_of_the_other_spin_eV": 0.21}, "structure": {"cell": {"a": 8.523, "c": 20.714}, "sites": [["Ni", "3a", 0, 0, 0.0017], ["Mn", "3a", 0, 0, 0.1404], ["Mn", "3a", 0, 0, 0.6419], ["V", "3a", 0, 0, 0.2862], ["V", "3a", 0, 0, 0.4979], ["V", "3a", 0, 0, 0.7888], ["P", "9b", 0.0005, 0.2924, 0.8948], ["P", "9b", 0.0034, 0.7113, 0.3934], ["O", "9b", 0.0057, 0.8121, 0.3314], ["O", "9b", 0.0042, 0.1918, 0.8328], ["O", "9b", 0.0229, 0.8257, 0.4531], ["O", "9b", 0.0044, 0.1766, 0.5601], ["O", "9b", 0.0321, 0.8347, 0.0688], ["O", "9b", 0.1388, 0.4573, 0.6224], ["O", "9b", 0.1749, 0.4813, 0.889], ["O", "9b", 0.1722, 0.6884, 0.3887]], "relaxed_in": "r²SCAN+U (U = 2.4 eV on Ni, 1.7 eV on Mn and 1 eV on V)", "starting_structure": "a calculated one from the Materials Project"}, "ground_state": {"method": "r²SCAN+U", "program": "dft", "energy_above_hull_meV_per_atom": 22, "magnetic_order": "ferrimagnetic"}, "notes_on_the_results": {"notes": ["Two bands of one spin meet at the conduction bottom.", "Holes, whose edge lies at Γ: 730 mₑ in the ab plane and 440 along c, with a harmonic mean of 600. Their density-of-states mass, that of one band with both spins which would hold as many carriers as all their valleys do, is 14.9 mₑ. At the edge's own wavevector, the next band of its spin lies 0.16 eV lower. Among the states within 0.1 eV of the edge, that vertical distance falls to about 0.15 eV. The other spin's edge lies about 0.21 eV lower.", "HSE06 puts the valence top in the other spin, so the holes' masses may differ from these.", "The gap of these bands, 1.20 eV, is well under HSE06's, 2.49, but HSE06 can overstate the gaps of such compounds, so either may be the nearer."], "on_the_method": {"known_error": "We have no test on magnets or on bands as narrow as its electrons' and holes', whose masses depend strongly on the functional and the U, and whose real carriers often hop as small polarons."}}, "run_times": {"this_property": ["r²SCAN+U single point with band energies, 6 runs (36 atoms, 128 k-points, spin-polarised): from 53 s (bands at 1 k-point) to 6.5 min (bands at 320 k-points) on 16 vCPUs (AMD EPYC), summing to 18 min.", "BoltzTraP2, band interpolation and Boltzmann transport (36 atoms, 13 bands, 149 irreducible k-points): 5 s on 4 vCPUs (AMD EPYC).", "Together these used 4.8 vCPU-hours."]}}